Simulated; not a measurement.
{"formula": "CsTmZnTe3", "space_group": "Cmcm", "property": "relaxed structure and ground state", "method": {"name": "PBE", "program": "VASP 6.6.1", "in_general": "The crystal is relaxed with density functional theory in VASP, a plane-wave PAW code, using PBE, a GGA functional, with spin. DFT starts from a learned potential's guess (PET-MAD or PET-OMat) where that lies near the starting structure, and from the starting structure too where the guess goes far. A few collinear magnetic orders are tried wherever a moment survives, and the relaxation keeps the starting symmetry unless such an order lowers it. All this is at 0 K, for perfectly ordered crystals, without zero-point energy, spin–orbit coupling, a Hubbard U or long-range dispersion forces. VASP gives the energies, forces and stresses, and our own optimiser moves the atoms and the cell, with the stress corrected for the finite cutoff.", "caveats": ["Holding 4f in the core can leave false steps in formation energy against La and Lu, which keep it in the valence. We haven't measured them in PBE. A frozen 4f shell overstates the lanthanides' contraction. In our r²SCAN tests against measured cells, insulators' volumes were typically 2% too large with Pr or Nd and 1 to 2% too small with Dy to Tm, against 0.5% too large with Y, La or Lu.", "Spin–orbit coupling, which is left out, may narrow this gap. In our tests on 257 tellurides, pooled over methods from PBE and r²SCAN to hybrids and G₀W₀, it took 0.2 eV off the gap in the median, and up to 0.6.", "Our PAW files hold the 4f electrons of Tm in the core, as those of a trivalent ion, so its 4f moments and levels are left out unless a method treats that shell by name."]}, "notes": ["Tm is calculated as trivalent, with its 4f electrons held in the core, so their moment and levels are left out.", "Holding 4f in the core can leave false steps in formation energy against La and Lu, which keep it in the valence. We haven't measured them in PBE. A frozen 4f shell overstates the lanthanides' contraction. In our r²SCAN tests against measured cells, insulators' volumes were typically 2% too large with Pr or Nd and 1 to 2% too small with Dy to Tm, against 0.5% too large with Y, La or Lu."], "values": {"volume_Å3_per_atom": 37.05, "density_g_per_cm3": 5.6, "formation_energy_eV_per_atom": -1.09, "band_gap_eV": 1.38, "least_direct_gap_eV": 1.38, "magnetic_order_without_4f_moments": "none"}, "structure": {"cell": {"a": 4.405, "b": 17.342, "c": 11.64}, "sites": [["Cs", "4c", 0, 0.2516, 0.25], ["Tm", "4a", 0, 0, 0], ["Zn", "4c", 0, 0.5355, 0.25], ["Te", "4c", 0, 0.9399, 0.25], ["Te", "8f", 0, 0.3829, 0.5567]], "relaxed_in": "PBE", "starting_structure": "a measured one from the Crystallography Open Database", "before_relaxation": {"space_group": "Cmcm", "cell": {"a": 4.347, "b": 16.712, "c": 11.516}, "sites": [["Cs", "4c", 0, 0.2551, 0.25], ["Tm", "4a", 0, 0, 0], ["Zn", "4c", 0, 0.5396, 0.25], ["Te", "4c", 0, 0.9411, 0.25], ["Te", "8f", 0, 0.3784, 0.5545]]}}, "measured": ["Measured at 153 K: a = 4.347 Å, b = 16.712 Å and c = 11.516 Å (Yao et al., Inorganic Chemistry, 2004; COD 4312037). The relaxed volume is 6.3% larger. In the measured cell, the relaxed fractional coordinates put every atom within 0.08 Å of its measured place."], "notes_on_the_results": {"notes": ["Relaxed CsTmZnTe₃: space group Cmcm, 12 atoms in the primitive cell, 37.05 Å³ per atom, 5.60 g/cm³", "Neighbours: Cs has 8 Te (4 at 3.92, 2 at 3.94 and 2 at 4.23 Å). Tm has 6 Te (4 at 3.07 and 2 at 3.09 Å) [TmTe₆ octahedron]. Zn has 4 Te (2 at 2.66 and 2 at 2.76 Å) [ZnTe₄ tetrahedron, angles 106 to 116°]. Te1 has 2 Zn at 2.76 Å (106° apart), 2 Tm at 3.09 Å and 2 Cs at 3.94 Å. Te2 has 1 Zn at 2.66 Å, 2 Tm at 3.07 Å and 3 Cs (2 at 3.92 and 1 at 4.23 Å). The shortest Tm–Zn distance is 3.70 Å.", "Formation energy: −1.090 eV per atom, from bcc Cs (space group Im-3m), hcp Tm (space group P6_3/mmc), hcp Zn (space group P6_3/mmc) and trigonal Te (space group P3_121).", "Magnetism: no moments survive from a start with parallel spins. Tm's 4f moment is left out, since its 4f electrons are held in the core.", "Band gap (PBE): 1.38 eV, direct, at Γ. Spin–orbit coupling, which is left out, may narrow this gap. In our tests on 257 tellurides, pooled over methods from PBE and r²SCAN to hybrids and G₀W₀, it took 0.2 eV off the gap in the median, and up to 0.6."]}, "run_times": {"this_calculation": ["VASP, PBE single point (12 atoms, 20 k-points, spin-polarised, light settings): 75 s on 16 vCPUs (AMD EPYC).", "The learned potential PET-OMat, finite-difference Hessian to precondition DFT's relaxation, 2 runs (12 atoms): 10 to 11 s each on 4 vCPUs (AMD EPYC).", "VASP, PBE relaxation, 2 runs (12 atoms): 2.2 min (20 k-points, 4 steps) and 2.9 min (81 k-points, 3 steps) on 16 vCPUs.", "VASP, PBE single point with band energies (12 atoms, 24 k-points, bands at 52 k-points): 1.8 min on 16 vCPUs (AMD EPYC).", "Together these used 2.2 vCPU-hours."]}}